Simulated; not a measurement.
{"formula": "Ba3B2N4", "space_group": "P2_12_12_1", "property": "Seebeck coefficient against doping and temperature", "of": {"carriers": "electrons"}, "method": {"name": "Boltzmann equation at a constant relaxation time, on HSE06's bands with spin–orbit coupling, as our own script fitted them to its levels and r²SCAN's", "program": "The DFT code and BoltzTraP2 26.3.1", "known_error": "In our only tests with gaps over 1 eV in r²SCAN, on three oxides and TiCoSb, whose gaps reach 2.2 eV, it fell short of all 14 measured coefficients, typically by a third. Our checks add no k-points between the lines that a note describes, so a value can occasionally be off by several times what they show, above all where many bands cross near an edge, as in a supercell."}, "notes": ["Each mass is that of one parabolic band with as many electrons and the same conductivity or Seebeck coefficient.", "The values without an axis are for grains of all orientations side by side.", "While one sign of carrier conducts, the coefficient depends on how the relaxation time changes with energy, and not on its length. The second set of values has scattering in proportion to the density of states, which in doped crystals missed measurements by more, nearly always falling short, and sometimes had the wrong sign.", "The highest power factor is sought among the dopings of 10¹⁷ to 10²¹ per cm³ that give the coefficient the carriers' own sign, and leave the Fermi level within 0.5 eV of the gap.", "Doping only moves the Fermi level in the static crystal's bands, which is crude at 10²¹ per cm³. Phonon drag and polarons are left out, and whether the crystal can be so doped or so heated isn't calculated.", "The remaining notes are on the crystal's structure and ground state.", "The gap in r²SCAN is typically 20 to 30% too narrow, by our tests."], "structure": {"cell": {"a": 4.261, "b": 11.063, "c": 14.795}, "sites": [["Ba", "4a", 0.0982, 0.1878, 0.386], ["Ba", "4a", 0.1488, 0.4628, 0.8296], ["Ba", "4a", 0.2263, 0.345, 0.093], ["B", "4a", 0.0952, 0.0002, 0.0209], ["B", "4a", 0.234, 0.1421, 0.7614], ["N", "4a", 0.0678, 0.3995, 0.4954], ["N", "4a", 0.0912, 0.2466, 0.7422], ["N", "4a", 0.148, 0.9662, 0.2839], ["N", "4a", 0.2142, 0.1112, 0.0367]], "relaxed_in": "r²SCAN", "starting_structure": "a measured one from the Crystallography Open Database"}, "values": {"net_doping_per_cm3": [1e+18, 1e+19, 1e+20, 1e+21], "seebeck_coefficient_microvolt_per_K": {"300 K": [-540, -343, -158, -22], "600 K": [-620, -422, -227, -56], "900 K": [-663, -465, -268, -90]}, "seebeck_coefficient_with_scattering_by_density_of_states_microvolt_per_K": {"300 K": [-502, -305, -121, -8], "600 K": [-575, -378, -184, -20], "900 K": [-616, -418, -221, -39]}, "seebeck_coefficient_by_axis_microvolt_per_K": {"a": {"300 K": [-536, -339, -157, -40], "600 K": [-627, -430, -237, -73], "900 K": [-676, -477, -281, -101]}, "b": {"300 K": [-542, -345, -159, -3], "600 K": [-615, -417, -220, -47], "900 K": [-657, -458, -262, -94]}, "c": {"300 K": [-543, -345, -157, null], "600 K": [-615, -417, -221, null], "900 K": [-652, -454, -256, null]}}, "conductivity_over_relaxation_time_1e18_per_ohm_m_s": {"300 K": [0.024, 0.24, 2.5, 21], "600 K": [0.025, 0.25, 2.5, 19], "900 K": [0.023, 0.23, 2.2, 17]}, "conductivity_over_relaxation_time_by_axis_1e18_per_ohm_m_s": {"a": {"300 K": [0.029, 0.29, 3.0, 30], "600 K": [0.03, 0.3, 3.0, 28], "900 K": [0.029, 0.29, 2.9, 25]}, "b": {"300 K": [0.014, 0.14, 1.5, 11], "600 K": [0.015, 0.15, 1.5, 9.7], "900 K": [0.013, 0.13, 1.3, 9.1]}, "c": {"300 K": [0.029, 0.29, 3.1, null], "600 K": [0.03, 0.3, 3.0, null], "900 K": [0.026, 0.26, 2.6, null]}}, "fermi_level_above_the_conduction_band_bottom_eV": {"300 K": [-0.1, -0.04, 0.04, 0.25], "600 K": [-0.25, -0.13, 0.01, 0.24], "900 K": [-0.42, -0.24, -0.05, 0.22]}, "conductivity_mass_in_electron_masses": {"300 K": [1.2, 1.2, 1.1, 1.3], "600 K": [1.1, 1.1, 1.1, 1.5], "900 K": [1.2, 1.2, 1.3, 1.6]}, "seebeck_mass_in_electron_masses": {"300 K": [1.4, 1.4, 1.4, 0.74], "600 K": [1.3, 1.3, 1.3, 0.95], "900 K": [1.2, 1.2, 1.2, 1.1]}, "highest_power_factor_over_relaxation_time_1e10_W_per_m_K2_s": {"300 K": 6.5, "600 K": 14, "900 K": 20}, "doping_at_that_power_factor_per_cm3": {"300 K": 2e+20, "600 K": 2e+20, "900 K": 3e+20}, "seebeck_coefficient_at_that_power_factor_microvolt_per_K": {"300 K": -126, "600 K": -162, "900 K": -173}, "gap_of_these_bands_eV": 3.56}, "ground_state": {"method": "r²SCAN", "program": "dft", "energy_above_hull_meV_per_atom": 0, "magnetic_order": "none"}, "notes_on_the_results": {"notes": ["The bands are r²SCAN's, corrected by a fit to HSE06's own levels at 34 k-points. Near the edges the fit misses a point that is left out of it by about 2 meV, on average.", "The bands have a gap of 3.56 eV, against a gap of 2.87 eV in r²SCAN with spin–orbit coupling.", "The sums count the calculated bands' states within 1.2 eV of the band edges, with BoltzTraP2's limit on the Fermi function's argument (fd._FD_XMAX) set to 60. For the second set, our script finds the mean squared velocity at each energy in bins of 0.005 meV, on up to eight randomly shifted k-meshes.", "BoltzTraP2 interpolated the bands from 333 k-points that symmetry leaves distinct, and misses further points near the edges by about 2 meV. The crystal's lattice planes lie up to 14.8 Å apart, so each k-point near a band edge was put on a line of 16 across the zone, at right angles to those planes. As a check, the sums were repeated with lines of half as many, and with a Fourier series that is smoother from one line to the next, each time with other random shifts. That changes the given tables of Seebeck coefficients and conductivities by 5% or less, with a coefficient's size taken as at least 86 μV/K and at most 500. Any that it changes by over 5%, or doesn't give, is null, as is an axis's coefficient wherever its conductivity is. So is any mass or power factor that rests on one, or itself changes by over 10%, or whose best doping isn't settled."]}, "run_times": {"this_property": ["r²SCAN+SOC single point with band energies, 5 runs (36 atoms, 12 k-points): from 29 s (bands at 4 k-points) to 2.2 min (bands at 45 k-points) on 16 vCPUs (AMD EPYC), summing to 7.8 min.", "Gaussian-process model of a hybrid's correction to the bands, 3 runs: 1 to 3 s each on 4 vCPUs (Intel Xeon), summing to 6 s.", "HSE06+SOC single point with band energies, 4 runs (36 atoms, 6 k-points, light settings): from 3.1 min (bands at 6 k-points) to 4.7 min (bands at 9 k-points) on 32 vCPUs (AMD EPYC), summing to 14 min.", "r²SCAN+SOC single point with band energies, 4 runs (36 atoms, 12 k-points): from 5.3 min (bands at 63 k-points) to 15 min (bands at 64 k-points) on 16 vCPUs (Intel Xeon), summing to 33 min.", "BoltzTraP2, band interpolation and Boltzmann transport, 3 runs (36 atoms, 52 bands): from 25 s (181 irreducible k-points) to 33 s (333 irreducible k-points) on 4 vCPUs (AMD EPYC), summing to 90 s.", "Together these used 19 vCPU-hours."]}}